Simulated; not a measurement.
{"material": "amorphous Al₄₄Nb₂₉Hf₂₇ oxide", "nominal_atomic_percent": {"Al": 15.04, "Hf": 9.23, "Nb": 9.91, "O": 65.81}, "how_its_cells_were_made": "The learned potential PET-MAD-S 1.6 cooled 6 melts of about 100 atoms (starting temperature 4100 to 4400 K) at 90 to 96 K/ps, with its pressure corrected to DFT's, to 45% of their starting temperature, and then to 300 K in a few ps. VASP, in r²SCAN+rVV10 without spin, then relaxed each glass's atoms and volume at 0 K. Springs kept the hot anions from pairing. So fast a quench leaves more disorder than a real glass has, and the composition may really crystallise or unmix.", "cells": 6, "density": {"method": "The volume that VASP's r²SCAN+rVV10 gave after the learned potential's quench.", "known_error": "It was 4% from the measured density (root mean square) in 45 oxide glasses and dense films.", "g_per_cm3": 5.54}, "thermal_conductivity": {"method": "Calculated by the harmonic theory of Allen and Feldman, in r²SCAN+rVV10 without spin, by our plane-wave PAW DFT code. That relaxed each cell's atoms again at its volume, to 0.003 eV/Å, and found its force constants by perturbation theory, at 500 eV and Γ. They were interpolated to 4×4×4 wavevectors, with the long-ranged forces of the Born charges. A mode's diffusivity sums its couplings to the others by the heat flux, and we gave that sum's delta function a Gaussian's standard deviation of 1.3 to 1.4 meV, which is four spacings of the lower half of the modes. The modes have Bose–Einstein statistics, and the structure is frozen at every temperature. Anharmonicity, the long free paths of sound waves, any electrons' heat and a film's interfaces are left out.", "known_error": "It usually reads low, and it failed its check on films. For about 55 bulk oxide glasses at room temperature, it gave a median 0.8 of the measured value, and 0.65 to 1.1 for eight in ten. About a quarter of those were measured as diffusivities, which we multiplied by our own heat capacities. For 19 oxide and nitride films the median was 0.8 too, but that range was 0.5 to 1.6, and it predicted the changes between one laboratory's films no better than assuming none. In–Zn and In–Ga–Zn oxides read 0.45 to 0.75, and no oxide of Hf or Zr could be checked. Other temperatures are nearly unchecked, and the cold values can be much lower still, as Si₃N₄'s was at 100 K.", "numerical_tests": "In tests on three to fourteen oxide cells each, other k-points, a higher cutoff or HSE06 moved the value at 300 K by under 2%. Twice the atoms moved Al₂O₃'s by 2%, and SiO₂'s by −1 ± 8%. VASP's force constants, with our own sum, agreed within 3% in two cells.", "cautions": ["Some of these results are doubtful; see the notes after them."], "at_300_k_w_per_m_k": 0.88, "its_standard_error_over_the_cells": 0.02, "by_cell_at_300_k_w_per_m_k": {"1": 0.877, "2": 0.859, "3": 0.907, "4": 0.913, "5": 0.797, "6": 0.925}, "thermal_diffusivity_at_300_k_mm2_per_s": 0.364, "by_temperature_w_per_m_k": {"100 K": 0.386, "150 K": 0.563, "200 K": 0.7, "250 K": 0.803, "300 K": 0.88, "400 K": 0.979, "500 K": 1.04, "600 K": 1.07}, "notes_on_the_results": {"cautions": ["In cells 2 and 4, some interpolated modes away from Γ are imaginary, and are left out."]}}, "minimum_thermal_conductivity": {"method": "Cahill and Pohl's formula, for comparison, with the speeds of sound from Voigt's averages of VASP's r²SCAN+rVV10 elastic constants. For those a learned potential proposed how the ions follow a strain.", "known_error": "For about 75 oxides and nitrides, the value at 300 K was a median 1.0 times the measured one, and 0.7 to 1.6 for eight in ten. Such cells' Young's moduli average about a fifth under the measured ones, so the speeds are probably a tenth low.", "longitudinal_and_transverse_speeds_km_per_s": [5.45, 2.93], "at_300_k_w_per_m_k": 1.0, "at_high_temperature_w_per_m_k": 1.2}, "thermodynamics": {"method": "Our harmonic sums over the same r²SCAN+rVV10 modes of our DFT code, at constant volume.", "known_error": "They weren't checked against measurements. They leave out anharmonicity, expansion, the glass transition and the configurational entropy.", "heat_capacity_j_per_g_k": {"100 K": 0.159, "150 K": 0.252, "200 K": 0.329, "250 K": 0.39, "300 K": 0.437, "400 K": 0.499, "500 K": 0.535, "600 K": 0.558}, "vibrational_entropy_at_300_k_j_per_k_and_mole_of_atoms": 17.0, "zero_point_energy_mev_per_atom": 78.5}, "vibrations": {"method": "Our sums over the same harmonic r²SCAN+rVV10 modes and Allen–Feldman diffusivities of our DFT code, with the cells pooled. A participation ratio is 1 where all atoms share a mode's energy equally.", "known_error": "They weren't checked against measurements. In four cells of various glasses, VASP's wavenumbers agreed within about 5 cm⁻¹ (root mean square). So small a cell describes the lowest band poorly, and overstates a localised mode's participation ratio.", "columns": ["per cent of the modes", "their mean diffusivity in mm²/s", "per cent of the conductivity at 300 K", "their mean participation ratio at Γ", "per cent of the infrared intensity at Γ, by the Born charges of every cell"], "by_wavenumber_per_cm": {"0 to 100": [6.6, 0.621, 15.8, 0.19, 0.8], "100 to 200": [14.6, 0.4, 21.9, 0.32, 4.1], "200 to 300": [15.6, 0.377, 20.3, 0.43, 10.6], "300 to 400": [14.3, 0.34, 15.1, 0.42, 13.2], "400 to 500": [12.8, 0.296, 10.2, 0.37, 16.0], "500 to 600": [11.3, 0.268, 6.8, 0.31, 18.8], "600 to 700": [9.2, 0.274, 4.6, 0.3, 17.1], "700 to 800": [7.2, 0.296, 3.1, 0.26, 10.6], "800 to 900": [5.8, 0.255, 1.7, 0.18, 5.7], "900 to 1000": [2.5, 0.163, 0.4, 0.08, 2.8], "1000 to 1100": [0.2, 0.022, 0.0, 0.02, 0.3]}}, "dielectric_response": {"method": "Perturbation theory in r²SCAN+rVV10 by our DFT code, on a shifted 2×2×2 mesh, with the ions' part from the harmonic modes at Γ. One soft mode can dominate that part in a cell, so these are medians over every cell.", "known_error": "These weren't themselves checked against measurements. In 356 oxide cells both constants were a median 2% above those of a method in VASP, whose static constant erred by about 25% against measured oxides. That one was 1.6 to 1.8 times too high for five of nine films with much La or Zr, and only 0.4 to 0.6 of the four highest measured constants, those of Nb₂O₅, SrTa₂O₆, LaLuO₃ and a bismuth borate.", "electronic_dielectric_constant": 3.89, "static_dielectric_constant": 15.5, "mean_born_charges_e": {"Al": 3.07, "Hf": 4.93, "Nb": 5.53, "O": -2.22}}, "run_times": ["r²SCAN+rVV10 relaxation, perturbation theory with a field and Allen–Feldman sums in our DFT code, 6 runs (97 to 103 atoms): 451 to 681 s each on 16 vCPUs (AMD EPYC)."]}